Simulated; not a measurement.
{"subject": "Segregation of Ti in place of Ru to the Σ5 (210)[001] symmetric tilt boundary of RuAl (CsCl type)", "series": ["Guests in place of Ru at the Σ5 (210)[001] symmetric tilt boundary of RuAl (CsCl type), in which the guest changes", "Ti in place of Ru at the grain boundaries of RuAl (CsCl type), in which the boundary changes"], "method": "Plane-wave PAW r²SCAN, at a cutoff of 450 eV, with no spin–orbit coupling, zero-point energy or entropy. The periodic cell has 204 sites and one guest for every 1.19 nm² of the boundary, 8.9 Å from its images. Its size is fixed, and its second boundary, whose atoms are held, is 11.6 Å away. The learned potential PET-MAD proposed forms at the boundary from 59 starts. r²SCAN relaxed 4 of those forms, mostly the likeliest to be lowest. The perfect crystal, in a cell of 128 sites, was searched likewise. Throughout, the perfect crystal included, the guest replaces one Ru atom. It may prefer another sort of site, which isn't compared here. A guest beside a vacancy wasn't tried, and a large one may lie lower there. Relaxations ran to 0.015 eV/Å, looser than the program's default, on 3 k-points with a Gaussian smearing of 0.25 eV. Each energy is a single point on 20 k-points, at a smearing of 0.15 eV, with a search for lower electronic states, extrapolated to no smearing. In those the program solves a few k-points and interpolates to the rest, which isn't its default, and the search's trials take a coarser mesh. The other cells' meshes are about as dense. The other methods are such single points on r²SCAN's lowest structures, scaled to their own volume of RuAl: PBEsol (360 eV, lengths × 0.9975) and RPBE (360 eV, lengths × 1.0131). Neighbours are an element's atoms up to 1.25 times as far as its nearest. A segregation energy is a form's energy less that of the guest's lowest form in the perfect crystal, so a negative one means that the boundary binds it. Whether the guest would dissolve or precipitate isn't tested.", "known_errors": "In our tests on 6 cases in conducting compounds, twice the area moved the lowest segregation energy by 0.03 eV on average (3% of the mean size, and at most 0.05 eV), and the change in the work of separation by 0.02 eV on average (2% of the mean size, and at most 0.03 eV). Harder searches on other potentials found a form over 0.05 eV lower, in the bulk or at the boundary, in 1 of 20 random cases, and on the faces in 1 of 20. The wider cells were of NiAl, RuAl and TiN, the searches were in those, ZrN and TaN, and neither had a silicide or an antisite.", "lab_check": "Too few measurements could be compared to pass or fail our segregation energies in conducting compounds. Against the only one, a loosely measured free energy in NiAl, r²SCAN bound the guest too strongly, by 438% of the measured size.", "clean_boundary": {"method": "r²SCAN", "crystal": "CsCl type", "sigma": 5, "disorientation_deg": 36.87, "energy_J_m2": 1.198, "excess_volume_A": 0.22, "work_of_separation_J_m2": 3.83, "roomiest_hole_radius_A": 2.08, "roomiest_hole_radius_in_the_bulk_A": 1.67, "repeat_in_coincidence_cells": 2, "found_by": "A search of 1,671 trials on interatomic potentials, ranked by the learned PET-MAD, varied the grains' slide, the boundary's number of atoms and its repeat, at the crystal's composition. r²SCAN relaxed the lowest candidates, and this is the lowest of those that ended soundly, or the simplest that ties with it."}, "in_the_perfect_crystal": [{"form": "in place of Ru", "r²SCAN": {"site_without_the_guest": {"neighbours": "8 Al at a mean 2.58 Å and 6 Ru at a mean 2.98 Å", "Voronoi_volume_A3": 13.3}, "guest_to_neighbours_A": {"Al": [2.74, 2.74, 2.74, 2.74, 2.74, 2.74, 2.74, 2.74], "Ru": [2.85, 2.85, 2.85, 2.85, 2.86, 2.86]}, "guest_Voronoi_volume_A3": 14.4, "largest_move_of_the_host_A": 0.15, "guest_Bader_charge_e": 1.24}}], "at_the_boundary": [{"form": "in place of Ru, 0.8 Å from the plane (the roomiest site)", "such_places_per_nm2": 2.51, "r²SCAN": {"site_without_the_guest": {"neighbours": "3 Al at a mean 2.67 Å and 8 Ru at a mean 2.77 Å", "Voronoi_volume_A3": 15.0}, "guest_to_neighbours_A": {"Ru": [2.47, 2.47, 2.59, 2.59, 2.79, 2.79], "Al": [2.61, 2.88, 2.91, 2.97]}, "guest_Voronoi_volume_A3": 15.0, "largest_move_of_the_host_A": 0.27, "guest_Bader_charge_e": 1.41, "segregation_energy_eV": -1.92}}, {"form": "in place of Ru, 2.8 Å from the plane", "such_places_per_nm2": 2.51, "r²SCAN": {"site_without_the_guest": {"neighbours": "7 Ru at a mean 2.84 Å and 6 Al at a mean 2.62 Å", "Voronoi_volume_A3": 13.6}, "guest_to_neighbours_A": {"Ru": [2.42, 2.42, 2.69, 2.89, 2.96, 2.99, 2.99], "Al": [2.7, 2.7, 2.74, 2.74, 2.75, 2.76]}, "guest_Voronoi_volume_A3": 13.9, "largest_move_of_the_host_A": 0.21, "guest_Bader_charge_e": 1.29, "segregation_energy_eV": -0.69}}, {"form": "in place of Ru, 0.5 Å from the plane", "such_places_per_nm2": 2.51, "r²SCAN": {"site_without_the_guest": {"neighbours": "8 Al at a mean 2.67 Å and 8 Ru at a mean 3.14 Å", "Voronoi_volume_A3": 14.5}, "guest_off_that_site_A": 0.41, "guest_to_neighbours_A": {"Ru": [2.57, 2.58, 2.98, 2.98], "Al": [2.68, 2.68, 2.73, 2.73, 2.86, 2.86, 3.09, 3.09]}, "guest_Voronoi_volume_A3": 15.4, "largest_move_of_the_host_A": 0.19, "guest_Bader_charge_e": 1.27, "segregation_energy_eV": -0.63}}, {"form": "in place of Ru, 3.5 Å from the plane (the tightest site)", "such_places_per_nm2": 2.51, "r²SCAN": {"site_without_the_guest": {"neighbours": "8 Al at a mean 2.55 Å and 6 Ru at a mean 3.01 Å", "Voronoi_volume_A3": 12.9}, "guest_to_neighbours_A": {"Ru": [2.5, 2.61, 2.92, 2.92], "Al": [2.62, 2.63, 2.7, 2.7, 2.73, 2.73, 2.73, 2.73]}, "guest_Voronoi_volume_A3": 13.8, "largest_move_of_the_host_A": 0.24, "guest_Bader_charge_e": 1.2, "segregation_energy_eV": 0.15}}], "lowest_form": {"segregation_energy_eV": {"r²SCAN": -1.92, "PBEsol": -1.91, "RPBE": -1.78}, "agreement": "The methods agree on the sign. In r²SCAN, PBEsol and RPBE the boundary binds the guest. They span 0.14 eV, or 7% of the largest."}, "cohesion": {"method": "The cell is parted at the weakest cut that was found for the clean boundary (others may be as weak) by 13 Å of vacuum, with a dipole correction, and relaxed. The change in the work of separation is the guest's energy on the faces less that in its lowest form at the boundary (Rice and Wang's measure), so a positive one strengthens it and a negative one embrittles it. This is ideal brittle parting, with no plasticity, and it matters only as far as the guest gathers there. r²SCAN relaxed 1 of the potential's forms on the faces.", "lab_check": "Too few measurements could be compared to pass or fail our changes to cohesion in conducting compounds. r²SCAN had the right sign for 0 of 2 guests that mechanical tests find to strengthen NiAl's boundaries, or for 2 of 2 with the guest left where the cut finds it. No other compound was checked.", "doubts": ["Some of these results are doubtful; see the notes after them."], "with_the_guest_in_its_lowest_form_on_or_just_under_either_face": {"form": "in place of Ru, 1.2 Å beneath the outermost plane of a face that ends in Al, though open to the vacuum", "r²SCAN": {"site_without_the_guest": {"neighbours": "8 Ru at a mean 2.69 Å and 3 Al at a mean 3.00 Å"}, "guest_to_neighbours_A": {"Ru": [2.55, 2.55, 2.55, 2.55, 2.59, 2.59, 3.11, 3.12], "Al": [2.99, 3.02, 3.1]}, "largest_move_of_the_host_A": 0.2, "guest_Bader_charge_e": 1.41, "change_in_work_function_eV": -0.05, "segregation_energy_eV": -2.34}, "change_in_work_of_separation_eV_per_guest": {"r²SCAN": -0.42, "PBEsol": -0.46, "RPBE": -0.42}, "at_this_coverage": {"r²SCAN": {"J_m2": -0.06, "percent_of_the_clean_work": -1.5}}, "agreement": "The methods agree on the sign. In r²SCAN, PBEsol and RPBE it lowers the work of separation of the boundary. They span 0.04 eV, or 9% of the largest."}, "with_the_guest_left_where_that_cut_finds_it": "the same form", "notes_on_the_results": {"doubts": ["In r²SCAN, on the faces, the cell without the guest is magnetic, which may be an artefact."]}}, "structure": {"about": "The lowest form at the boundary, relaxed in r²SCAN, in Å, from the guest outwards. The boundary is normal to z.", "cell": [[8.949, 0.0, 0.0], [0.0, 13.341, 0.0], [0.0, 0.0, 23.119]], "atoms": "Ti 0.00 0.00 0.00; Ru 1.52 0.67 -1.82; Ru -1.52 0.67 -1.82; Ru -1.50 -2.00 -0.68; Ru 1.50 -2.01 -0.68; Al 0.00 0.41 2.58; Ru 1.49 2.05 1.18; Ru -1.49 2.05 1.18; Al 0.00 2.64 -1.14; Al 0.00 -2.68 1.14; Al 0.00 -1.31 -2.66; Ru 3.14 -0.06 0.14; Ru -3.14 -0.06 0.14; Ru -1.49 -1.67 2.83; Ru 1.49 -1.67 2.83; Al 2.98 0.41 2.51; Al -2.98 0.41 2.51; Al 3.01 2.60 -1.04; Al -3.01 2.60 -1.04; Al 3.00 -2.65 1.12; Al -3.00 -2.65 1.12; Al 0.00 1.37 -3.93; Al 2.96 -1.32 -2.69; Al -2.96 -1.32 -2.69; Al 0.00 -4.07 -1.22; Al 0.00 4.09 1.19; Al 0.00 2.99 3.62; Ru 1.50 1.05 4.35; Ru -1.50 1.05 4.35; Ru 1.50 3.30 -3.17; Ru -1.50 3.30 -3.17; Ru 1.48 -0.63 -4.60; Ru -1.48 -0.63 -4.60; Ru -1.49 -3.34 -3.25; Ru 1.48 -3.34 -3.25; Ru 4.47 0.63 -1.88; Ru -1.49 4.70 -0.62; Ru 1.49 4.70 -0.62; Ru -4.47 -2.06 -0.76; Al 0.00 -1.00 4.93; Ru 1.50 -4.72 1.06; Ru -1.50 -4.72 1.06; Al 2.96 1.36 -3.97; Al -2.96 1.36 -3.97; Ru 4.47 2.17 1.36; Al 0.00 -3.66 3.63; Al -2.96 -4.09 -1.23; Al 2.96 -4.09 -1.23; Al 2.96 4.14 1.20; Al -2.97 4.14 1.20; Ru 4.47 -1.67 2.83; Al 3.00 2.99 3.60; Al -3.00 2.99 3.60; Al 2.98 -1.00 4.93; Al -2.98 -1.00 4.93; Al 0.00 -2.67 -5.23; Al 2.98 -3.66 3.62; Al -2.98 -3.66 3.62; Al 0.00 5.34 -2.65; Ru 1.48 5.00 2.92; Ru -1.48 5.00 2.92; Ru 4.47 1.04 4.35; Ru -4.47 3.25 -3.15; Ru 4.47 -0.63 -4.60; Ru -1.49 2.03 -5.95; Ru 1.49 2.03 -5.95; Ru 4.47 -3.34 -3.25; Ru 1.49 -5.99 -1.96; Ru -1.49 -5.99 -1.96; Ru -1.49 -2.97 5.60; Ru 1.49 -2.97 5.60; Ru 4.47 4.70 -0.62; Al 0.00 3.98 -5.18; Al 0.00 1.75 6.34; Ru 4.47 -4.71 1.06; Al -2.98 -2.67 -5.23; Al 2.98 -2.67 -5.23; Al 0.00 0.06 -6.61; Al 0.00 -6.61 -0.08; Al 0.00 -5.32 -3.98; Al 2.99 5.34 -2.64; Al -2.99 5.34 -2.64; Al 0.00 -6.27 2.51; Ru 1.50 3.71 5.59; Ru -1.50 3.71 5.59; Ru -1.49 -0.30 6.93; Ru 1.49 -0.30 6.93; Al 2.99 3.98 -5.18; Al -2.99 3.98 -5.18; Al 2.99 1.75 6.34; Al -2.99 1.75 6.34; Ru 1.49 -5.61 4.34; Ru -1.49 -5.61 4.34; Al 2.98 0.06 -6.61; Al -2.98 0.06 -6.61; Al 2.98 -6.61 -0.09; Al -2.98 -6.61 -0.09; Al -2.98 -5.32 -3.98; Al 2.98 -5.32 -3.98; Ru 4.47 5.01 2.91; Al 2.98 -6.28 2.51; Al -2.98 -6.28 2.51; Al 0.00 5.70 4.98; Ru 1.49 -1.97 -7.21; Ru -1.49 -1.97 -7.21; Ru -1.49 -4.64 -5.98; Ru 1.49 -4.64 -5.98; Ru -1.49 6.00 -4.61; Ru 1.49 6.00 -4.61; Ru -4.47 2.02 -5.95; Ru 4.47 -5.98 -1.96; Ru 4.47 -2.97 5.59; Al 0.00 -2.29 7.58; Al 0.00 -4.91 6.40; Ru 4.47 3.71 5.60; Al 2.99 5.70 4.97; Al -2.99 5.70 4.97; Ru 4.47 -0.30 6.93; Ru 4.47 -5.61 4.34; Al 0.00 2.72 -7.94; Al -2.98 -2.29 7.58; Al 2.98 -2.29 7.58; Al 2.98 -4.91 6.40; Al -2.98 -4.91 6.40; Ru 4.47 -1.96 -7.21; Ru 1.49 4.66 -7.22; Ru -1.49 4.66 -7.22; Al 0.00 4.39 7.58; Ru 4.47 6.00 -4.61; Ru -1.49 2.41 8.32; Ru 1.49 2.41 8.32; Ru -4.47 -4.65 -5.97; Al 0.00 0.38 8.84; Ru 1.49 0.75 -8.70; Ru -1.49 0.75 -8.70; Al 0.00 -3.92 -7.97; Al 2.98 2.72 -7.93; Al -2.98 2.72 -7.93; Al 0.00 -1.33 -9.06; Al 2.98 4.39 7.58; Al -2.98 4.39 7.58; Al 2.98 0.38 8.84; Al -2.98 0.38 8.84; Al 0.00 -6.64 -6.59; Al 2.98 -3.92 -7.97; Al -2.98 -3.92 -7.97; Ru -1.49 -4.20 8.43; Ru 1.49 -4.19 8.43; Ru -1.49 6.41 6.96; Ru 1.49 6.41 6.96; Al 2.98 -1.33 -9.06; Al -2.98 -1.33 -9.06; Ru 4.47 4.66 -7.22; Ru -4.47 2.41 8.33; Ru 4.47 0.75 -8.70; Al 2.98 -6.64 -6.59; Al -2.98 -6.64 -6.59; Ru 1.49 -1.58 9.68; Ru -1.49 -1.58 9.68; Ru -4.47 -4.19 8.43; Ru 4.47 6.41 6.95; Al 0.00 5.32 -9.05; Al 0.00 1.66 -10.44; Ru -1.49 -5.97 -8.63; Ru 1.49 -5.97 -8.63; Ru 1.49 -3.13 -10.15; Ru -1.49 -3.13 -10.15; Ru 4.47 -1.58 9.68; Al 0.00 3.12 10.34; Al 0.00 -6.28 8.91; Al 2.98 5.32 -9.05; Al -2.98 5.32 -9.05; Ru 1.49 5.04 9.61; Ru -1.49 5.04 9.61; Ru 1.49 1.02 10.83; Ru -1.49 1.02 10.83; Al 2.98 1.66 -10.44; Al -2.98 1.66 -10.44; Al 0.00 -3.51 10.57; Al 2.98 3.12 10.34; Al -2.98 3.12 10.34; Ru 1.49 3.73 -10.49; Ru -1.49 3.73 -10.49; Al 2.98 -6.28 8.92; Al -2.98 -6.28 8.92; Ru 4.47 -5.97 -8.63; Ru 0.00 -0.95 -11.46; Ru 4.47 -3.13 -10.15; Al 2.98 -3.51 10.57; Al -2.98 -3.51 10.57; Al 0.00 -5.12 -10.36; Ru 4.47 5.04 9.61; Ru 4.47 1.02 10.83; Ru 2.98 -0.95 -11.46; Ru -2.98 -0.95 -11.46; Al 2.98 -5.12 -10.36; Al -2.98 -5.12 -10.36; Ru 4.47 3.73 -10.49; Ru 1.49 -5.64 10.93; Ru -1.49 -5.64 10.93; Al 0.00 5.65 11.47; Ru 4.47 -5.64 10.93; Al 2.98 5.65 11.47; Al -2.98 5.65 11.47"}, "run_times": ["relaxations with the learned potential PET-MAD, which propose the guest's sites, 3 runs (128 to 204 atoms): 54 to 188 s each on 16 vCPUs (AMD EPYC, Intel Xeon).", "r²SCAN relaxation, 8 runs (128 to 204 atoms): 93 to 1,771 s each on 8 vCPUs (AMD EPYC, Intel Xeon).", "r²SCAN single point, with a search for lower electronic states, in the DFT code, 6 runs (128 to 204 atoms): 162 to 2,173 s each on 16 vCPUs (AMD EPYC, Intel Xeon).", "r²SCAN single point, with a search for lower electronic states, in the DFT code, 2 runs (128 to 204 atoms): 34 to 294 s each on one H200.", "PBEsol stresses of the perfect crystal, for its lattice, in the DFT code (2 atoms): 5 s on 16 vCPUs (AMD EPYC).", "PBEsol single point, with a search for lower electronic states, in the DFT code, 3 runs (128 to 204 atoms): 17 to 41 s each on one H200.", "RPBE stresses of the perfect crystal, for its lattice, in the DFT code (2 atoms): 5 s on 16 vCPUs (AMD EPYC).", "RPBE single point, with a search for lower electronic states, in the DFT code, 2 runs (128 to 204 atoms): 26 to 46 s each on one H200.", "RPBE single point, with a search for lower electronic states, in the DFT code, 3 runs (128 to 204 atoms): 21 to 47 s each on one H100.", "PBEsol single point, with a search for lower electronic states, in the DFT code, 2 runs (204 atoms): 24 to 35 s each on one H100.", "PBEsol single point, with a search for lower electronic states, in the DFT code (204 atoms): 368 s on 16 vCPUs (AMD EPYC).", "RPBE single point, with a search for lower electronic states, in the DFT code (204 atoms): 416 s on 16 vCPUs (Intel Xeon).", "r²SCAN relaxation (204 atoms): 2,306 s on 16 vCPUs (AMD EPYC).", "r²SCAN relaxation, 2 runs (204 atoms): 45 s each on one H100.", "r²SCAN single point, with a search for lower electronic states, in the DFT code (204 atoms): 167 s on one H100."]}